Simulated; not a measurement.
{"formula": "SnTa2O6", "space_group": "C2/m", "property": "electronic permittivity and Born charges", "method": {"name": "HSE06 perturbation theory, with the ions held, on the structure from r²SCAN", "program": "dft", "known_error": "In our tests of HSE06 on 19 crystals without moments, the electronic permittivity was typically 2% from the measured one, and at worst 35% too low."}, "notes": ["The indices and the reflectance, at normal incidence, hold well below the gap and above the vibrations, and the polarisability is by Clausius and Mossotti's relation. A single permittivity is a mean over directions, and the single index and the reflectance follow from the mean electronic permittivity. The principal indices are listed lowest first, and the birefringence is their spread.", "Tensors have x along a and y in the plane of a and b, and a Born tensor is that of the atom at its site's listed position, with a row for each direction of the field. An element's sites are numbered in the structure's order.", "The values leave out spin–orbit coupling.", "The remaining notes are on the crystal's structure and ground state.", "The gap in r²SCAN is typically 20 to 30% too narrow, by our tests."], "caution": "Some of these results are doubtful; see the notes after them.", "structure": {"cell": {"a": 9.992, "b": 3.847, "c": 7.475, "beta": 114.89}, "sites": [["Sn", "2a", 0, 0, 0], ["Ta", "4i", 0.1765, 0, 0.6187], ["O", "4i", 0.0126, 0, 0.6768], ["O", "4i", 0.3002, 0, 0.4361], ["O", "4i", 0.3273, 0, 0.8654]], "relaxed_in": "r²SCAN", "starting_structure": "a calculated one from the Open Quantum Materials Database"}, "values": {"electronic_permittivity": 4.57, "refractive_index": 2.14, "principal_refractive_indices": [2.072, 2.075, 2.258], "birefringence": 0.186, "reflectance_below_the_gap": 0.131, "electronic_polarisability_Å3_per_formula_unit": 16.9, "electronic_permittivity_tensor": [[4.69, 0, 0.4], [0, 4.31, 0], [0.4, 0, 4.7]], "born_charges_e": [{"site": "Sn", "mean": 3.8, "tensor": [[3.11, 0, -0.55], [0, 4.02, 0], [0.29, 0, 4.25]]}, {"site": "Ta", "mean": 6.01, "tensor": [[6.5, 0, 1.61], [0, 5.89, 0], [0.58, 0, 5.65]]}, {"site": "O1", "mean": -2.64, "tensor": [[-4.08, 0, 0.35], [0, -0.9, 0], [0.25, 0, -2.94]]}, {"site": "O2", "mean": -2.64, "tensor": [[-1.83, 0, 0.38], [0, -4.56, 0], [0.72, 0, -1.54]]}, {"site": "O3", "mean": -2.63, "tensor": [[-2.14, 0, -2.07], [0, -2.44, 0], [-1.69, 0, -3.3]]}]}, "measured": ["Measured on Sn(TaO3)2 (C2/c): refractive index 2.388 (at 589 nm, least principal value).", "Measured on Sn(TaO3)2 (C2/c): refractive index 2.418 (at 589 nm, middle principal value)."], "ground_state": {"method": "r²SCAN", "program": "dft", "energy_above_hull_meV_per_atom": 108, "magnetic_order": "none"}, "notes_on_the_results": {"notes": ["The structure's stability wasn't tested in HSE06. In r²SCAN a vibration at Γ is imaginary, at 102i cm⁻¹.", "The remaining notes are on the crystal's structure and ground state.", "The crystal lies 108 meV per atom above another structure of this formula, one from the Materials Project in space group C2/c."]}, "run_times": {"this_property": ["HSE06 single point (9 atoms, 36 k-points): 9 s on 16 vCPUs (AMD EPYC).", "HSE06 DFPT permittivity and Born charges with their ground state (9 atoms, 36 k-points, further k-points of its own for the field's response): 47 s on 16 vCPUs (AMD EPYC).", "Together these used 15 vCPU-minutes."]}}